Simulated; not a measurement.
{"formula": "CuHgSeBr", "space_group": "Pmma", "property": "point defect", "of": {"defect": "Li on Hg's site", "site": ["Hg", "2f", 0.25, 0.5, 0.7152]}, "method": {"name": "HSE06 supercell at one k-point, with the atoms held where r²SCAN+rVV10 left them after a search in PBEsol, and corrected for its size", "program": "VASP 6.6.1, with our DFT code for the band gap and the permittivities, and pydefect 0.10.1 for the correction"}, "notes": ["Only the nearest neighbours are listed, so longer bonds may be left out.", "The remaining notes are on the crystal's structure and ground state.", "r²SCAN binds monovalent Cu in halides too weakly against divalent Cu and the metal, by 0.3 to 0.5 eV for each Cu atom in our tests against measurement. So it makes the real CuCl, CuBr and CuI unstable, and halides with less Cu too stable.", "r²SCAN+rVV10 puts Cu's and Ag's filled d levels too high, so such a compound's gap is typically 0.6 to 1.1 eV too narrow, and can close."], "caution": "Some of these results are doubtful; see the notes after them.", "structure": {"cell": {"a": 9.883, "b": 4.264, "c": 9.631}, "sites": [["Cu", "4i", 0.1109, 0, 0.279], ["Hg", "2b", 0, 0.5, 0], ["Hg", "2f", 0.25, 0.5, 0.7152], ["Se", "4j", -0.004, 0.5, 0.7399], ["Br", "2e", 0.25, 0, 0.0486], ["Br", "2e", 0.25, 0, 0.4878]], "relaxed_in": "r²SCAN+rVV10", "starting_structure": "a measured one from the Crystallography Open Database"}, "values": {"host_band_gap_eV": 1.82, "stable_charges": [0, -1], "transition_levels": [{"charges": "0/-1", "above_valence_band_eV": null, "below_conduction_band_eV": null}]}, "ground_state": {"method": "r²SCAN+rVV10", "program": "our DFT code", "energy_above_hull_meV_per_atom": 23, "magnetic_order": "none"}, "notes_on_the_results": {"notes": ["Charges from +1 to −1 were calculated, in a supercell of 48 atoms whose images lie 9.6 Å apart. There, at one mean-value k-point, away from Γ, VASP relaxed nine defect structures with PBEsol, and then, with r²SCAN+rVV10, the best at each charge that the defect held. A relaxation stops, often at its first step in the second functional, once it is predicted to gain under 4 meV more in the first or 8 meV in the second, and that gain is counted. One that runs out of steps may have up to 50 meV left. The size correction (after Kumagai and Oba) uses a static permittivity of 9.1 to 13.5 by axis. Of two sites it is on the one that is lowest at a charge of −1, by 0.38 eV in PBEsol. Its other charges were started only there, and on another site its levels may differ.", "VASP then ran HSE06 on two of the defect's structures and on the perfect cell, with the atoms held. Those are the states that were stable in r²SCAN or might become so, and the hybrid hasn't tested any other charge. The valence-band top is the perfect cell's highest level, moved by r²SCAN's step from its k-point to the true top, and the gap of 1.8 eV is HSE06's by our DFT code. These values leave out spin–orbit coupling, which hardly changes the ground state's gap.", "A carrier is widely spread in the hybrid. In so small a cell its exchange with itself and the size correction then make its level too deep, so that isn't settled. In our tests such acceptors came out 0.15 to 0.35 eV deeper than measured.", "As the Fermi level rises through the gap, the defect's charge goes from 0 to −1. (0/−1) isn't settled, and came out 0.36 eV above the valence-band top and 1.46 eV below the conduction-band bottom. No positive state was found to be stable in the gap.", "Counting from the valence-band top, the study from r²SCAN+rVV10's energies, in the same gap, has (0/−1) not settled.", "At a charge of −1, it has 2 Se at 2.52 Å and 2 Br at 2.56 Å, where Hg had 2 Se at 2.52 Å and 2 Br at 3.06 Å, and lies 0.7 Å off the site. At a charge of 0, with one unpaired electron and 70% of the atoms' spin on four Cu and two Se, it has 2 Se at 2.53 Å and 2 Br at 2.54 Å, where Hg had 2 Se at 2.52 Å and 2 Br at 3.06 Å, and lies 0.8 Å off the site.", "At a charge of 0 a carrier has a wide orbital, which in so small a cell gains up to 0.11 eV too much by exchange with itself, so it may be bound that much less. At a charge of 0 the structure wasn't relaxed in the hybrid, and may spread the hole too far in so polar a crystal, so its level may be deeper."], "on_the_method": {"known_error": "Only two deep acceptors' levels were checked, which were 0.06 and 0.13 eV deeper than measured."}}, "run_times": {"this_property": ["Our DFT code, r²SCAN single point, 2 runs (16 atoms): 16 s (24 k-points) and 31 s (108 k-points) on 4 vCPUs (AMD EPYC).", "Our DFT code, r²SCAN single point with band energies (16 atoms, 72 k-points, bands at 81 k-points): 34 s on 16 vCPUs (AMD EPYC).", "Our DFT code, r²SCAN single point with band energies (16 atoms, 72 k-points, bands at 4 k-points): 26 s on 4 vCPUs (AMD EPYC).", "Our DFT code, HSE06 single point with band energies (16 atoms, 63 k-points, bands at 2 k-points): 2.1 min on 32 vCPUs (AMD EPYC).", "Our DFT code, r²SCAN single point with band energies (16 atoms, 63 k-points, bands at 4 k-points): 15 s on 4 vCPUs (AMD EPYC).", "Our DFT code, r²SCAN DFPT Γ-point phonons, permittivity and Born charges with their ground state (16 atoms, 72 k-points, further k-points of its own for the field's response): 3.1 min on 16 vCPUs (AMD EPYC).", "pydefect, finite-size charge corrections, 13 runs: 2 to 4 s each on 4 vCPUs (AMD EPYC), summing to 30 s.", "Its runs, timed or not, include those on the perfect crystal, and the semilocal search for the defect's structures."]}}